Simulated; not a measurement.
{"material": "amorphous SiO₂/largely crystalline HfO₂ with an oxide layer of 75% Ba and 25% Y", "family": "dipole layers between amorphous silica and largely crystalline hafnia", "design": {"dopant": "Ba", "codopant": "Y", "share": 25}, "added_cations_1e14_per_cm2": {"Ba": 5.44, "Y": 1.81}, "method": "Learned potentials made this structure. NEP89 quenched the two films, and PET-MAD relaxed them, and then, with every mass set to 25 u, melted the middle of the stack at 5000 K, held it at 3200 K for 4.5 ps, cooled it to 1400 K in 9 ps and then to 100 K, and relaxed it. r²SCAN at 500 eV (PAW, Γ point, dipole correction) then relaxed it for up to 12 steps, towards 0.12 eV/Å. Atoms tagged 0 stayed where the potentials put them, and those tagged 2 moved as one body. The undoped stacks' and crystalline oxides' values were calculated beforehand in the DFT code, with the same PAW files. A threshold shift is the vacuum step of a blank, which is the same stack with a layer of HfO₂, less this stack's.", "check_against_measurements": "This method missed its check: for six elements, differences between mean shifts were 0.32 V off, where 0.25 was allowed and predicting no change gives 0.44. That supports a large change's direction, and not its size. The other quantities are unchecked. No measured shift was compared for Ba. Measured with Y alone, in other stacks: −0.14 V for 0.1 nm of its oxide, and −0.22 V for 0.7 nm (Zheng et al., IEEE Transactions on Electron Devices, 2022).", "limits": "There is no silicon channel, gate metal or fixed charge, and the layer was put at the interface by hand. The potentials have no explicit long-range electrostatics. PET-MAD's energies favour large dipoles more than r²SCAN's do, so it probably exaggerates differences between layers. The slab's free faces can set its gap. The melt's height is fixed by an assumed volume for each oxide, which the added thickness mostly repeats.", "note": "This is one small glass. Its step scatters from glass to glass by 0.6 to 1.2 V, depending on the layer, so only the mean of many is a prediction. A state's shares are as the DFT code divides it among the atoms, and another division would give other shares.", "zero_of_the_shifts": "The blank only adds HfO₂ to HfO₂, which should shift nothing, yet its vacuum step lies 0.26 ± 0.05 V from that of the stack with no layer, for an unknown cause. So the zero of these shifts is unsure by about that much, and those from the blank were mostly more negative than the measured ones.", "threshold_shift_of_all_cells_V": {"mean": -1.22, "standard_error": 0.086, "cells": 128, "mean_from_the_stack_with_no_layer": -0.955}, "r2SCAN": {"vacuum_step_hafnia_less_silica_eV": -0.04, "slab_gap_eV": 3.811, "highest_filled_state_shares": {"O": 0.94, "Si": 0.0, "Hf": 0.05, "Ba": 0.01, "Y": 0.0}, "lowest_empty_state_shares": {"O": 0.69, "Si": 0.18, "Hf": 0.0, "Ba": 0.11, "Y": 0.01}, "threshold_shift_V": -1.865, "largest_force_left_eV_per_angstrom": 0.07, "dopants": {"Ba": {"effective_coordination_number": 4.87, "oxygen_bond_angstrom": 2.685, "share_of_its_oxygens_on_Si": 0.71, "share_of_its_oxygens_on_Hf": 0.36}, "Y": {"effective_coordination_number": 5.23, "oxygen_bond_angstrom": 2.252, "share_of_its_oxygens_on_Si": 0.45, "share_of_its_oxygens_on_Hf": 0.64}}, "Si_O_Si_bridges": 41, "oxygens_on_one_Si": 14, "O_O_bonds": 0}, "structure_from_the_learned_potentials": {"cell_angstrom": [10.5, 10.5, 30.0], "elements": "O O O O O Si O Si O O O O Si O Si O Si O Si O O O O Si O Si Si Si O Si O O O Si O Si Si O Si Si O O Si O O Si O Si O O O O O O O Si Si O O O O Si O O O O O O Si O O Si O Hf O O O O Hf Hf O O Hf O O Hf O O Hf O Hf O O O O O Hf O Hf O O O O O O O Hf O O O Hf Hf Hf O O Hf O Hf Hf O O O Hf Hf Hf O O O O O O Hf Hf Hf O O Hf O O O O O O Hf O O Ba Ba Ba Y Ba O O Ba O Ba Y O O O O", "tags": "00010111010101100110000000010110111000000010110111001100010111111011110112222121121122112121222212112222122121122112121222111122211211121111121211111111111111111", "positions_angstrom": [[1.98, 3.914, 8.116], [7.871, 2.614, 8.234], [5.545, 5.747, 6.738], [6.986, 9.723, 9.97], [4.013, 0.08, 6.158], [3.223, 10.177, 12.225], [6.081, 5.046, 10.596], [2.126, 4.641, 11.465], [9.98, 6.447, 5.356], [8.44, 3.98, 10.51], [4.756, 4.007, 8.506], [4.69, 0.284, 12.286], [0.583, 4.335, 8.846], [8.74, 1.206, 10.253], [3.427, 10.25, 17.402], [0.914, 9.46, 9.096], [7.845, 2.907, 6.619], [1.711, 3.281, 12.197], [1.88, 0.222, 9.658], [8.814, 4.104, 6.098], [8.344, 1.584, 5.784], [6.611, 7.559, 8.415], [1.002, 4.284, 5.702], [5.262, 9.753, 6.774], [1.362, 9.98, 6.582], [8.335, 0.04, 6.306], [10.143, 5.045, 6.197], [1.095, 1.755, 12.143], [5.351, 8.254, 6.151], [7.556, 5.128, 11.338], [8.86, 9.361, 11.722], [2.798, 0.661, 8.41], [2.141, 5.903, 12.428], [7.922, 0.01, 11.007], [2.164, 0.747, 12.839], [9.176, 7.733, 5.995], [5.084, 4.227, 6.936], [10.095, 8.07, 7.292], [2.203, 3.553, 6.528], [0.196, 9.522, 7.647], [6.27, 3.27, 6.368], [4.989, 9.603, 8.361], [5.624, 1.637, 12.258], [9.394, 0.018, 7.561], [10.212, 1.855, 12.889], [4.978, 3.94, 10.139], [2.123, 1.965, 6.223], [0.679, 9.189, 16.404], [7.103, 0.871, 12.135], [5.326, 2.497, 10.825], [6.756, 10.362, 6.645], [8.835, 9.25, 5.377], [9.722, 9.637, 17.013], [1.853, 10.185, 16.957], [10.26, 2.956, 9.018], [2.582, 0.539, 6.81], [6.294, 7.138, 6.868], [5.004, 7.946, 10.507], [7.734, 7.048, 6.187], [7.509, 4.803, 12.884], [7.522, 8.124, 13.597], [8.611, 7.806, 12.439], [8.035, 6.728, 11.253], [2.999, 8.68, 12.708], [2.905, 9.98, 10.62], [10.331, 5.324, 7.799], [3.564, 4.532, 10.718], [1.03, 5.018, 10.251], [8.767, 2.672, 9.578], [5.459, 2.482, 13.564], [3.7, 4.014, 6.12], [5.89, 8.67, 9.406], [3.468, 7.206, 14.885], [1.797, 7.295, 23.116], [5.294, 0.612, 24.644], [0.046, 0.925, 22.817], [5.293, 3.419, 24.582], [3.695, 8.751, 18.084], [8.797, 2.045, 23.111], [3.39, 6.926, 16.79], [8.506, 1.741, 16.518], [1.794, 0.612, 24.639], [3.605, 8.251, 20.187], [9.943, 10.231, 19.866], [5.298, 8.672, 24.59], [5.298, 7.296, 23.12], [4.929, 9.82, 20.423], [3.534, 0.997, 18.47], [3.547, 9.96, 24.215], [2.182, 9.721, 20.357], [0.048, 9.962, 24.213], [7.377, 9.987, 18.978], [3.546, 0.926, 22.824], [8.797, 5.859, 24.641], [5.292, 5.858, 24.643], [7.05, 8.704, 22.638], [3.338, 5.126, 20.569], [0.046, 6.178, 22.821], [8.498, 3.572, 17.476], [5.24, 7.355, 21.069], [1.795, 5.858, 24.637], [3.546, 6.179, 22.821], [1.793, 3.419, 24.576], [7.046, 6.18, 22.828], [2.656, 5.129, 16.844], [3.54, 3.448, 22.626], [0.044, 4.708, 24.206], [5.225, 1.947, 21.024], [0.046, 8.699, 22.635], [6.438, 3.917, 17.243], [0.155, 3.007, 20.29], [3.542, 4.709, 24.207], [5.295, 2.044, 23.114], [9.994, 4.366, 16.348], [1.708, 4.422, 19.827], [7.048, 9.962, 24.219], [7.247, 4.975, 20.095], [1.795, 2.044, 23.108], [6.877, 3.061, 20.481], [1.8, 8.67, 24.585], [8.795, 3.42, 24.58], [0.041, 3.45, 22.623], [0.292, 8.665, 20.483], [6.773, 8.819, 20.465], [8.961, 0.618, 18.331], [6.834, 7.402, 19.056], [7.044, 3.453, 22.628], [7.046, 0.929, 22.83], [8.798, 8.671, 24.593], [9.678, 4.521, 19.207], [4.54, 10.477, 16.278], [7.044, 4.709, 24.212], [5.958, 5.488, 18.378], [3.516, 0.885, 20.428], [8.727, 7.768, 20.974], [8.801, 0.613, 24.641], [8.656, 6.31, 19.449], [2.014, 7.175, 21.016], [7.609, 2.223, 18.88], [5.346, 6.578, 16.806], [1.856, 1.983, 20.982], [3.555, 8.702, 22.634], [8.811, 2.431, 21.07], [8.798, 7.298, 23.121], [0.568, 9.374, 14.797], [1.108, 1.31, 10.541], [9.794, 4.408, 13.818], [5.289, 6.911, 13.049], [2.627, 7.439, 10.128], [0.754, 5.438, 17.762], [8.919, 0.277, 14.374], [10.021, 7.216, 12.97], [8.035, 5.776, 17.639], [4.679, 2.61, 15.928], [4.878, 4.219, 19.74], [6.655, 8.737, 16.737], [1.546, 7.618, 13.934], [10.303, 2.137, 18.582], [1.221, 7.608, 16.564], [3.714, 6.431, 19.089], [10.473, 7.222, 19.08]]}, "structure_after_r2SCAN": {"cell_angstrom": [10.5, 10.5, 30.0], "elements": "O O O O O Si O Si O O O O Si O Si O Si O Si O O O O Si O Si Si Si O Si O O O Si O Si Si O Si Si O O Si O O Si O Si O O O O O O O Si Si O O O O Si O O O O O O Si O O Si O Hf O O O O Hf Hf O O Hf O O Hf O O Hf O Hf O O O O O Hf O Hf O O O O O O O Hf O O O Hf Hf Hf O O Hf O Hf Hf O O O Hf Hf Hf O O O O O O Hf Hf Hf O O Hf O O O O O O Hf O O Ba Ba Ba Y Ba O O Ba O Ba Y O O O O", "tags": "00010111010101100110000000010110111000000010110111001100010111111011110112222121121122112121222212112222122121122112121222111122211211121111121211111111111111111", "positions_angstrom": [[1.98, 3.914, 8.116], [7.871, 2.614, 8.234], [5.545, 5.747, 6.738], [6.998, 9.711, 9.934], [4.013, 0.08, 6.158], [3.253, 10.12, 12.224], [6.06, 4.977, 10.572], [2.139, 4.558, 11.438], [9.98, 6.447, 5.356], [8.432, 3.899, 10.54], [4.756, 4.007, 8.506], [4.738, 0.191, 12.24], [0.583, 4.335, 8.846], [8.773, 1.146, 10.212], [3.435, 9.759, 17.284], [0.914, 9.46, 9.096], [7.845, 2.907, 6.619], [1.614, 3.269, 12.235], [1.894, 0.203, 9.664], [8.814, 4.104, 6.098], [8.344, 1.584, 5.784], [6.611, 7.559, 8.415], [1.002, 4.284, 5.702], [5.262, 9.753, 6.774], [1.362, 9.98, 6.582], [8.335, 0.04, 6.306], [10.143, 5.045, 6.197], [1.1, 1.7, 12.154], [5.351, 8.254, 6.151], [7.537, 5.073, 11.306], [8.897, 9.258, 11.631], [2.798, 0.661, 8.41], [2.283, 5.863, 12.316], [7.968, -0.056, 10.977], [2.23, 0.738, 12.829], [9.176, 7.733, 5.995], [5.084, 4.227, 6.936], [10.095, 8.07, 7.292], [2.203, 3.553, 6.528], [0.196, 9.522, 7.647], [6.27, 3.27, 6.368], [4.989, 9.603, 8.361], [5.672, 1.544, 12.224], [9.394, 0.018, 7.561], [10.205, 1.705, 12.878], [4.993, 3.836, 10.127], [2.123, 1.965, 6.223], [0.667, 8.78, 16.31], [7.156, 0.788, 12.118], [5.404, 2.393, 10.774], [6.756, 10.362, 6.645], [8.835, 9.25, 5.377], [9.69, 9.151, 16.908], [1.832, 9.719, 16.955], [10.26, 2.956, 9.018], [2.582, 0.539, 6.81], [6.294, 7.138, 6.868], [5.012, 7.93, 10.498], [7.734, 7.048, 6.187], [7.447, 4.795, 12.857], [7.622, 8.002, 13.534], [8.673, 7.692, 12.342], [8.042, 6.649, 11.162], [3.017, 8.63, 12.713], [2.901, 9.94, 10.621], [10.331, 5.324, 7.799], [3.546, 4.3, 10.697], [1.034, 4.992, 10.25], [8.776, 2.626, 9.576], [5.469, 2.382, 13.528], [3.7, 4.014, 6.12], [5.888, 8.665, 9.403], [3.516, 6.879, 14.764], [1.83, 6.71, 22.969], [5.328, 0.027, 24.497], [0.08, 0.34, 22.67], [5.327, 2.834, 24.435], [3.715, 8.245, 17.94], [8.831, 1.46, 22.964], [3.423, 6.459, 16.637], [8.48, 1.254, 16.448], [1.828, 0.027, 24.492], [3.643, 7.692, 20.037], [9.968, 9.665, 19.744], [5.332, 8.087, 24.443], [5.331, 6.711, 22.974], [4.955, 9.25, 20.298], [3.591, 0.486, 18.364], [3.581, 9.376, 24.068], [2.212, 9.143, 20.234], [0.082, 9.378, 24.066], [7.391, 9.471, 18.882], [3.58, 0.342, 22.677], [8.831, 5.275, 24.494], [5.326, 5.274, 24.497], [7.084, 8.119, 22.492], [3.345, 4.606, 20.463], [0.08, 5.594, 22.675], [8.458, 3.084, 17.385], [5.268, 6.769, 20.914], [1.829, 5.274, 24.49], [3.58, 5.594, 22.674], [1.826, 2.834, 24.43], [7.08, 5.595, 22.682], [2.692, 4.648, 16.63], [3.574, 2.864, 22.48], [0.078, 4.123, 24.059], [5.257, 1.385, 20.878], [0.08, 8.114, 22.489], [6.4, 3.446, 17.162], [0.182, 2.467, 20.17], [3.576, 4.124, 24.061], [5.329, 1.46, 22.968], [10.003, 3.822, 16.266], [1.758, 3.862, 19.668], [7.081, 9.377, 24.073], [7.298, 4.45, 19.905], [1.829, 1.459, 22.961], [6.873, 2.56, 20.36], [1.833, 8.085, 24.438], [8.829, 2.836, 24.433], [0.075, 2.865, 22.476], [0.327, 8.11, 20.332], [6.805, 8.27, 20.34], [8.96, 0.124, 18.252], [6.857, 6.898, 18.903], [7.078, 2.868, 22.482], [7.08, 0.345, 22.683], [8.832, 8.086, 24.446], [9.714, 4.001, 19.083], [4.49, 10.006, 16.111], [7.078, 4.125, 24.066], [5.934, 5.027, 18.292], [3.552, 0.326, 20.313], [8.766, 7.202, 20.819], [8.835, 0.028, 24.494], [8.699, 5.794, 19.262], [2.084, 6.555, 20.862], [7.615, 1.722, 18.769], [5.365, 6.11, 16.67], [1.882, 1.418, 20.84], [3.589, 8.118, 22.487], [8.836, 1.87, 20.923], [8.831, 6.713, 22.974], [0.599, 9.133, 14.728], [1.14, 1.303, 10.542], [9.687, 4.2, 13.81], [5.329, 6.802, 13.003], [2.637, 7.404, 10.152], [0.815, 4.865, 17.646], [8.967, -0.001, 14.331], [10.09, 7.073, 12.804], [8.054, 5.294, 17.463], [4.54, 2.232, 15.892], [4.931, 3.719, 19.7], [6.726, 8.252, 16.603], [1.599, 7.422, 13.866], [10.345, 1.592, 18.477], [1.222, 7.194, 16.336], [3.762, 5.872, 18.916], [10.534, 6.685, 18.9]]}, "run_times": ["melt and quench of 2 cells with the learned potential PET-MAD, 64 runs (161 atoms): 1,936 to 6,638 s each on 4 vCPUs (AMD EPYC, Intel Xeon).", "r²SCAN relaxation, 128 runs (161 atoms): 107 to 960 s each on 16 vCPUs (AMD EPYC, Intel Xeon).", "HSE06 single point, 4 runs (161 atoms): 423 to 945 s each on 16 vCPUs (AMD EPYC, Intel Xeon)."]}